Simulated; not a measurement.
{"formula": "Co5Pt6Cu", "space_group": "Cmmm", "property": "electric field gradients and quadrupole couplings", "method": {"name": "r²SCAN", "program": "dft", "known_error": "These runs use the DFT code's usual PAW data, as the ground state did."}, "notes": ["The gradients are for atoms at rest. Vzz is the tensor's principal value of largest size. A coupling is the size of eQVzz/h, for the isotope's tabulated quadrupole moment Q (Stone, IAEA, INDC(NDS)-0833, 2021). A site's number counts its element's sites in the structure's order.", "Spin–orbit coupling is left out, which can move the gradients at and beside Pt. In our tests it moved some heavy elements' by next to nothing, and Bi's in Bi₂Se₃ by over half.", "The gradients are those of the magnetic state, whose order, uneven filling of the orbitals or slight distortion can give a site a gradient or an asymmetry that the structure's symmetry forbids. Where it makes a site's atoms differ, the largest is given. An NQR line leaves out the hyperfine field of that order, which would split it.", "The remaining notes are on the crystal's structure and ground state.", "r²SCAN puts the magnetic metals Cr, Fe and Co too low in energy beside many of their compounds, so one that has been made can seem unstable, most of all where that element is among its competing phases.", "r²SCAN can give a metal moments that are too large, or that the real one lacks, and can choose the wrong order."], "caution": "Some of these results are doubtful; see the notes after them.", "values": {"sites": {"Co1": {"Vzz_1e21_V_per_m2": 4.59, "asymmetry": 0.64, "isotope": "59Co", "quadrupole_coupling_size_MHz": 46.6, "highest_NQR_line_MHz": 9.56}, "Co2": {"Vzz_1e21_V_per_m2": 5.65, "asymmetry": 0.94, "isotope": "59Co", "quadrupole_coupling_size_MHz": 57.4, "highest_NQR_line_MHz": 11.1}, "Co3": {"Vzz_1e21_V_per_m2": 4.26, "asymmetry": 0.44, "isotope": "59Co", "quadrupole_coupling_size_MHz": 43.3, "highest_NQR_line_MHz": 9.09}, "Pt1": {"Vzz_1e21_V_per_m2": 10.3, "asymmetry": 0.14, "Vzz_axis": "along c"}, "Pt2": {"Vzz_1e21_V_per_m2": 9.95, "asymmetry": 0.19, "Vzz_axis": "along c"}, "Cu": {"Vzz_1e21_V_per_m2": -1.5, "asymmetry": 0.1, "isotope": "63Cu", "quadrupole_coupling_size_MHz": 7.97, "highest_NQR_line_MHz": 3.99}}}, "structure": {"cell": {"a": 3.754, "b": 11.642, "c": 7.382}, "sites": [["Co", "2a", 0, 0, 0], ["Co", "4i", 0, 0.333, 0], ["Co", "4j", 0, 0.3262, 0.5], ["Pt", "4l", 0, 0.5, 0.2528], ["Pt", "8n", 0, 0.1664, 0.2477], ["Cu", "2d", 0, 0, 0.5]], "relaxed_in": "r²SCAN", "starting_structure": "a calculated one from the Alexandria database"}, "ground_state": {"method": "r²SCAN", "program": "dft", "energy_above_hull_meV_per_atom": 14, "magnetic_order": "ferromagnetic"}, "notes_on_the_results": {"notes": ["By Löwdin's projections in the DFT code, Pt1's d orbitals hold 9.08 electrons, and dxy + dx²−y² − (dxz + dyz)/2 − dz² is −0.10, with z along the axis of Vzz; Pt2's d orbitals hold 9.05 electrons, and dxy + dx²−y² − (dxz + dyz)/2 − dz² is −0.06, with z along the axis of Vzz. These counts move charge from anions to cations, so they compare only between sites with like neighbours, and to about 0.03 electron. A positive imbalance makes Vzz more positive, but uneven p orbitals, which aren't counted, often outweigh it.", "The gradient at Pt1 and Pt2 is what is left of large parts that cancel.", "At Co1, Co2, Co3 and Cu, a coarser mesh of k-points may change the gradient by up to a quarter, or by 0.04 × 10²¹ V/m² where it is small.", "We haven't compared a gradient at Pt1 and Pt2 with measurement, so the known error doesn't cover it.", "Where the asymmetry is near 1, Vzz's sign and axis say little."]}, "run_times": {"this_property": ["r²SCAN single point with electric field gradients (12 atoms, 1,152 k-points, spin-polarised): 90 s on 16 vCPUs (Intel Xeon).", "r²SCAN single point with electric field gradients on a coarser k-mesh as a check (12 atoms, 540 k-points, spin-polarised): 7.9 min on 4 vCPUs (Intel Xeon).", "r²SCAN single point (12 atoms, 756 k-points, spin-polarised): 2.1 min on 16 vCPUs (AMD EPYC).", "Together these used 89 vCPU-minutes."]}}